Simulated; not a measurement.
{"formula": "La4Rh2Pd5", "space_group": "P2/m", "property": "orbital make-up of the electronic states", "method": {"name": "r²SCAN, with Löwdin's projections of the states", "program": "our DFT code", "known_error": "In our tests on 61 crystals, our DFT code and VASP agreed within 0.05 eV on a centre and 1 point on a share nine times in ten, but another choice of orbitals often changes a share by 10 to 60% of itself, and typically moves a centre by 0.1 eV, or by 0.3 for an early metal's d and 0.7 for a metal's p."}, "notes": ["Our DFT code projects the states on free atoms' orbitals, made orthogonal by Löwdin's method, and our own script averages over energy, so counts and shares are approximate.", "A shell's centre is the mean energy of the middle 80% of its filled states, over all its element's atoms, and its marks are the means around their 10% and 90% points. Its count includes its share of the bonds, so a formally empty shell has one too.", "Energies are from the Fermi level, and states are counted down to −12 eV, or −17 for La 5d. A shell may have gaps between its marks, so its centre is a mean and needn't be a level. Weight in a distant band can pull a mark far out, and the centre too.", "Densities of states are of both spins, and are converged to about 5%, except beside narrow peaks and in dips. Those at the Fermi level are averaged over about 0.1 eV, so beside a steep edge they take in its tail.", "The rest of the states lies in shells that aren't named, such as most elements' outer s, or in no orbital, as between the atoms. Most metals' empty p shells aren't projected on, so their neighbours' counts and shares take in part of that weight.", "The d shell of La is wide enough to take in part of the neighbours' states, so its weight in the filled states and at the Fermi level can be too high.", "The f shell of La is empty in the free atom, so its count is mixed in from other states, and its weight in the filled states and at the Fermi level depends much on the projection."], "values": {"filled_shells": {"La 5d": {"electrons_per_atom": 2.0, "centre_eV": -2.61, "lower_mark_eV": -4.2, "upper_mark_eV": -0.5}, "La 4f": {"electrons_per_atom": 0.2, "centre_eV": -2.18, "lower_mark_eV": -3.7, "upper_mark_eV": -0.6}, "Rh 4d": {"electrons_per_atom": 8.4, "centre_eV": -2.19, "lower_mark_eV": -3.6, "upper_mark_eV": -0.9}, "Pd 4d": {"electrons_per_atom": 9.3, "centre_eV": -3.03, "lower_mark_eV": -4.2, "upper_mark_eV": -1.7}}, "states_at_the_fermi_level_per_eV_per_atom": 0.34, "mean_states_per_eV_per_atom_in_ranges_from_the_fermi_level": {"−1.5 to 0 eV": 0.69, "−0.3 to 0 eV": 0.42, "0 to 0.3 eV": 0.48, "0 to 1.5 eV": 0.59}, "shares_at_the_fermi_level_percent": {"La 5d": 39, "Rh 4d": 15, "Pd 4d": 14, "La 4f": 4, "the rest": 29}, "states_at_the_fermi_level_per_eV_per_atom_of_its_element": {"La 5d": 0.36, "La 4f": 0.035, "Rh 4d": 0.27, "Pd 4d": 0.1}}, "structure": {"cell": {"a": 7.19, "b": 4.016, "c": 8.383, "beta": 95.42}, "sites": [["La", "2m", 0.2603, 0, 0.6003], ["La", "2m", 0.2668, 0, 0.1301], ["Rh", "2n", 0.4051, 0.5, 0.3533], ["Pd", "1b", 0, 0.5, 0], ["Pd", "2n", 0.017, 0.5, 0.3281], ["Pd", "2n", 0.3412, 0.5, 0.8736]], "relaxed_in": "r²SCAN", "starting_structure": "a calculated one from the Alexandria database"}, "ground_state": {"method": "r²SCAN", "program": "our DFT code", "energy_above_hull_meV_per_atom": 42, "magnetic_order": "none"}, "notes_on_the_results": {"notes": ["Within 1.5 eV of the Fermi level the density of states, per eV and atom and averaged over about 0.1 eV, is highest (1.65) at the lower end of that range. Within 1.5 eV of the Fermi level it is lowest (0.34) at the Fermi level."]}, "run_times": {"this_property": ["Our DFT code, r²SCAN single point with density of states (11 atoms, 225 k-points, 1,152-point k-mesh for the density of states): 46 s on 16 vCPUs (AMD EPYC)."]}}